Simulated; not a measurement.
{"formula": "Rb3BaBi(P2O7)2", "space_group": "P2_1", "property": "elastic stiffness", "method": {"name": "r²SCAN, from the stresses under strains of about 1% with the atoms relaxed, at 0 K", "program": "dft", "known_error": "In our tests of r²SCAN on semiconductors and insulators without moments, the bulk modulus was typically 6% from the measured one (167 crystals), and the shear modulus 4%, mostly too high (57)."}, "notes": ["The constants are the independent ones, in Voigt's notation, with x along a and y in the plane of a and b.", "The first three moduli are a polycrystal's, as Hill's means of Reuss's and Voigt's bounds, and they give the sound speeds and the Debye temperature. The hydrostatic bulk modulus is a single crystal's, in the limit of zero pressure. The minimum conductivity is Cahill's estimate of what vibrations alone would carry in the same solid fully disordered, at high temperature, and isn't the crystal's.", "An elastically stable crystal can still have unstable vibrations.", "The values leave out spin–orbit coupling.", "The remaining notes are on the crystal's structure and ground state.", "With spin–orbit coupling a gap in r²SCAN is usually too narrow, so it needn't be nearer the real one than the gap without."], "caution": "The crystal's structure or ground state is in some doubt; see the notes after the results.", "structure": {"cell": {"a": 8.928, "b": 9.922, "c": 9.114, "beta": 106.67}, "sites": [["Rb", "2a", 0.0164, 0, 0.2389], ["Rb", "2a", 0.1852, 0.052, 0.7967], ["Rb", "2a", 0.3219, 0.661, 0.1907], ["Ba", "2a", 0.2552, 0.3268, 0.4782], ["Bi", "2a", 0.5014, 0.6379, 0.7731], ["P", "2a", 0.1265, 0.3092, 0.0889], ["P", "2a", 0.178, 0.7068, 0.5615], ["P", "2a", 0.368, 0.3694, 0.9334], ["P", "2a", 0.3807, 0.93, 0.5228], ["O", "2a", -0.0037, 0.7608, 0.0506], ["O", "2a", 0.0036, 0.6903, 0.5092], ["O", "2a", 0.0765, 0.4019, 0.1972], ["O", "2a", 0.2106, 0.8585, 0.507], ["O", "2a", 0.2285, 0.193, 0.1785], ["O", "2a", 0.2466, 0.7062, 0.7381], ["O", "2a", 0.248, 0.4073, 0.0293], ["O", "2a", 0.2721, 0.6087, 0.4948], ["O", "2a", 0.2743, 0.3526, 0.7686], ["O", "2a", 0.3578, 0.0752, 0.5603], ["O", "2a", 0.4175, 0.9098, 0.3714], ["O", "2a", 0.4497, 0.2386, 0.0016], ["O", "2a", 0.484, 0.4855, 0.9608], ["O", "2a", 0.4999, 0.3553, 0.3468]], "relaxed_in": "r²SCAN", "starting_structure": "a measured one from the Crystallography Open Database"}, "values": {"bulk_modulus_GPa": 35.7, "shear_modulus_GPa": 17.0, "young_modulus_GPa": 44.0, "poisson_ratio": 0.29, "elastically_stable": true, "elastic_constants_GPa": {"C11": 53.3, "C12": 25.1, "C13": 22.1, "C22": 74.1, "C23": 26.3, "C33": 52.6, "C44": 20.8, "C55": 15.0, "C66": 15.0, "C15": 0.6, "C25": 1.7, "C35": -1.0, "C46": 0.8}, "density_g_per_cm3": 4.08, "hydrostatic_bulk_modulus_GPa": 35.2, "bulk_modulus_bounds_GPa": [35.2, 36.3], "shear_modulus_bounds_GPa": [16.8, 17.3], "universal_anisotropy_index": 0.18, "bulk_over_shear_modulus": 2.1, "young_moduli_along_x_y_z_GPa": [40.8, 56.2, 39.2], "linear_compressibilities_along_x_y_z_per_TPa": [11.4, 5.59, 11.4], "longitudinal_sound_speed_km_per_s": 3.78, "transverse_sound_speed_km_per_s": 2.04, "mean_sound_speed_km_per_s": 2.28, "debye_temperature_K": 265, "minimum_lattice_thermal_conductivity_W_per_m_K": 0.67}, "ground_state": {"method": "r²SCAN", "program": "dft", "energy_above_hull_meV_per_atom": 0, "magnetic_order": "none"}, "notes_on_the_results": {"notes": ["The remaining notes are on the crystal's structure and ground state.", "The ground state's band edges weren't searched for again with spin–orbit coupling, so its gap with that may be too wide.", "Without spin–orbit coupling, a wide gap in r²SCAN of an oxide of Bi is typically within about 10% of the measured edge of absorption."]}, "run_times": {"this_property": ["r²SCAN relaxation in a fixed cell for the elastic constants, 9 runs (46 atoms, 30 k-points): from 70 s (4 steps) to 7.4 min (8 steps) on 16 vCPUs, summing to 30 min."]}}